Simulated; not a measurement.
{"title": "Sn (adatom) + Ge (top layer) → Sn (top layer) + Ge (adatom), on Ge(001)-2×1, with its path", "sort": "an adatom's exchange into the top layer", "process": "epitaxy on Ge from the vapour, or its doping, pretreatment or contamination", "equation": "Sn (adatom) + Ge (top layer) → Sn (top layer) + Ge (adatom)", "surface": "Ge(001)-2×1: rows of dimers, eight to a cell. It is clean. Before the step it holds one adatom, in the lowest place that was found outside the top layer. The displaced atom ends wherever the lowest path that was found leaves it, which needn't be its own lowest place.", "series": [{"series": "an adatom's exchange into the top layer, as the dopant changes (crystal: Ge; face: (001)-2×1; cover: none)", "what_changes": "the dopant", "here": "Sn"}, {"series": "an adatom's exchange into the top layer, as the crystal changes (dopant: Sn; face: (001)-2×1; cover: none)", "what_changes": "the crystal", "here": "Ge"}], "method": {"slab": "The slab has 7 atomic layers, and was built at the bulk's r²SCAN+rVV10 lattice constants. Its lowest two layers are held, as is the underside's ending of H. The top's reconstruction and cover were chosen, and weren't tested against others. For this record DFT relaxed all but the 64 held atoms of the slab's 145 (SnGe₁₁₂H₃₂), in a periodic cell of 16.00 by 16.00 Å at 90° (2.56 nm²) that is 25 Å high.", "dft": "Plane-wave PAW DFT in our DFT code, with a cutoff of 510 eV (around which the plane waves fade out), the single k-point (0.25, 0.25), Gaussian smearing of 0.02 eV and a dipole correction. Structures were converged on r²SCAN+rVV10's own forces, to 0.03 eV/Å unless a doubt says otherwise, by our optimiser, in which a learned potential only chooses the next point. Each energy is then a single point with a search for lower electronic states, magnetic ones included. The values in HSE06-D3(BJ), rev-vdW-DF2 and RPBE are such single points on r²SCAN+rVV10's structures, and not those methods' own minima or saddles. RPBE has no dispersion term, so can put a state that dispersion binds, as it does a large adsorbed molecule, far too high.", "search": "Paths were searched with the potential PET-MAD (PET-MAD-S 1.6, learned from r²SCAN without spin), with D3(BJ) added. It relaxed 28 chains of images to 7 given ends, and found 28 paths, repeats included. DFT's path ran on past the finished exchange, to an end that was little or no lower, and that tail is left out. 4 of the lowest paths were then tried in DFT. The record gives one that runs downhill from the gas if there is one, and otherwise the lowest, preferring those without side reactions. Each saddle has a negative curvature in DFT, and was followed down on both sides. A lower path, or another reaction altogether, may exist.", "zero_point_terms": "They are harmonic, from the vibrations of 8 atoms at and around the reacting bonds, with all the others held. Each is for r²SCAN+rVV10's own states, and needn't suit a method whose value is between others.", "warnings": "The optimiser's points go through the program's interface for dynamics, which can warn of a trajectory's energy whenever the search jumps to an unrelated structure. A real change of electronic state at a given structure shows against its single point, and is then listed as a doubt."}, "known_errors": ["This sort of step hasn't been checked against measurements. Where 17 of our saddles' energies from the gas were set against experiments, mostly for small molecules on silicon and metals, r²SCAN+rVV10 was off by 0.38 eV on average (70% of their mean size), and too low in 16. On the same structures the error was 0.30 eV (55%) in rev-vdW-DF2, 0.28 eV (51%) in RPBE.", "In 94 random steps of this kind, a second search with two to four times the tries found a path more than 0.1 eV lower, or one with no barrier, in 6, where barriers averaged 1.0 eV. Six slower ones hadn't ended, and neither search can find a mechanism that wasn't among its routes.", "On our structures, mostly of non-metals, VASP's single points repeated 133 of r²SCAN+rVV10's barriers to 0.008 eV on average (1% of their mean size), and 159 reaction energies to 0.012 eV (1%). A finer k-mesh moved such values by under 0.01 eV on average (under 1%), and by 0.17 eV at most.", "Energies are electronic ones, extrapolated to no smearing, with no zero-point, thermal or entropy terms and no spin–orbit coupling. They hold for this slab and coverage, and the slab's size wasn't varied for this case."], "doubts": ["Some of these results are doubtful; see the notes after them."], "reacting_bonds": {"site_and_mechanism": "the Sn adatom takes a top Ge atom's place, and pushes it out onto the surface"}, "outcome": "Three saddles were found on the path.", "values": [{"quantity": "barrier", "definition": "The energy of saddle 2 less that of the surface before the step. It's the path's largest rise from a minimum to a later saddle.", "eV": {"r²SCAN+rVV10": 0.74, "HSE06-D3(BJ)": 0.64, "rev-vdW-DF2": 0.6, "RPBE": 0.62}, "agreement": "The slab's 3 methods with dispersion span 0.14 eV, or 19% of r²SCAN+rVV10's value.", "zero_point_term_to_add_eV": {"r²SCAN+rVV10": -0.01}}, {"quantity": "reverse barrier", "definition": "The energy of saddle 2 less that of the path's end. It's the largest such rise on the way back from the path's end.", "eV": {"r²SCAN+rVV10": 0.36, "HSE06-D3(BJ)": 0.42, "rev-vdW-DF2": 0.34, "RPBE": 0.3}, "agreement": "The slab's 3 methods with dispersion span 0.08 eV, or 22% of r²SCAN+rVV10's value.", "zero_point_term_to_add_eV": {"r²SCAN+rVV10": 0.0}}, {"quantity": "reaction energy", "definition": "The energy of the path's end less that of the surface before the step. It's negative where the step releases energy. The product is the minimum in which this path ends, and may not be the lowest.", "eV": {"r²SCAN+rVV10": 0.38, "HSE06-D3(BJ)": 0.22, "rev-vdW-DF2": 0.26, "RPBE": 0.33}, "agreement": "The slab's 3 methods with dispersion agree on the sign, and span 0.16 eV, or 42% of r²SCAN+rVV10's value. RPBE, without dispersion, has the same sign as r²SCAN+rVV10.", "zero_point_term_to_add_eV": {"r²SCAN+rVV10": -0.01}}, {"quantity": "reaction energy to the lowest product found", "definition": "The same equation's energy, to the lowest product of a separate search over sites and conformers, which a learned potential proposed and DFT relaxed. No path to that product was calculated. This case's series take this value. In it Ge16 is bonded to Ge13, Ge1 and Ge29; Sn145 is bonded to Ge28, Ge32 and Ge15.", "eV": {"r²SCAN+rVV10": 0.11, "HSE06-D3(BJ)": 0.11, "rev-vdW-DF2": 0.12, "RPBE": 0.14}, "agreement": "The slab's 3 methods with dispersion agree on the sign, and span 0.01 eV, or 9% of r²SCAN+rVV10's value. RPBE, without dispersion, has the same sign as r²SCAN+rVV10."}], "rate_constants": {"about": "log₁₀ of rates in s⁻¹ over one saddle at one site, by harmonic transition-state theory. Each takes its method's energies, and r²SCAN+rVV10's quantum vibrations of the atoms that the zero-point terms cover, with those under 50 cm⁻¹ raised to that. The spread is that of the methods with dispersion. It isn't the whole error, since tunnelling, other paths, anharmonic motion and the other atoms' entropy are left out. None is given where a barrier is too low for the theory, or from a molecule that the method binds by under 3kT. They haven't been checked against measurements, and aren't rates of growth or etching.", "tables": [{"of": "From the surface before the step over saddle 2.", "rates": [{"celsius": 300, "log10_per_second": {"r²SCAN+rVV10": 5.9, "HSE06-D3(BJ)": 6.7, "rev-vdW-DF2": 7.2, "RPBE": 6.9}, "spread_in_decades": 1.3}, {"celsius": 400, "log10_per_second": {"r²SCAN+rVV10": 6.9, "HSE06-D3(BJ)": 7.6, "rev-vdW-DF2": 7.9, "RPBE": 7.7}, "spread_in_decades": 1.0}, {"celsius": 500, "log10_per_second": {"r²SCAN+rVV10": 7.6, "HSE06-D3(BJ)": 8.2, "rev-vdW-DF2": 8.5, "RPBE": 8.3}, "spread_in_decades": 0.9}]}, {"of": "Backwards from the path's end over saddle 2.", "rates": [{"celsius": 300, "log10_per_second": {"r²SCAN+rVV10": 8.9, "HSE06-D3(BJ)": 8.3, "rev-vdW-DF2": 9.1, "RPBE": 9.4}, "spread_in_decades": 0.8}, {"celsius": 400, "log10_per_second": {"r²SCAN+rVV10": 9.3, "HSE06-D3(BJ)": 8.9, "rev-vdW-DF2": 9.5, "RPBE": 9.8}, "spread_in_decades": 0.6}, {"celsius": 500, "log10_per_second": {"r²SCAN+rVV10": 9.7, "HSE06-D3(BJ)": 9.3, "rev-vdW-DF2": 9.8, "RPBE": 10.1}, "spread_in_decades": 0.5}]}]}, "states": {"about": "All of these are r²SCAN+rVV10's, unless a key names another method. An atom's number is its place in the cell, and a bonded neighbour is any atom within about 1.3 times the sum of the covalent radii, which at a saddle can be a mere contact. Energies count from the surface before the step, with any arriving gas far away. An imaginary wavenumber is from DFT's curvature along a direction that the optimiser's model gave, so its size is a lower limit. Bader's charges are left out where their basins were doubtful, and on a slab with covalent bonds between like atoms, where their signs can mislead. Löwdin's are on another scale, and are too positive by the electrons that their orbitals miss, as their mean shows. Atoms' moments are Hirshfeld's. A slab's gap and edges are those of the whole thin slab at its k-points, surface states and underside included, so they aren't the material's own. Those points omit Γ, so they can overstate even the slab's gap, and serve only to compare states. The dipole is the whole cell's, and is positive where its positive end is on top.", "in_order": [{"state": "the surface before the step", "is": "a minimum", "energy_eV": 0.0, "bonded_neighbours_Å": {"Ge16": "Ge15 2.50, Ge32 2.50, Ge28 2.56, Sn145 2.78", "Sn145": "Ge12 2.68, Ge16 2.78, Ge28 2.83"}, "loewdin_charges_e": {"Ge16": -0.09, "Sn145": 0.27, "mean of all atoms": 0.03}, "gap_eV": {"r²SCAN+rVV10": 0.62, "HSE06-D3(BJ)": 0.94}, "band_edges_from_the_vacuum_eV": {"r²SCAN+rVV10": {"highest_filled": -4.95, "lowest_empty": -4.33}, "HSE06-D3(BJ)": {"highest_filled": -5.02, "lowest_empty": -4.07}}, "dipole_e_Å": -0.01}, {"state": "the path's start", "is": "a minimum", "energy_eV": 0.0}, {"state": "saddle 1", "is": "a saddle", "energy_eV": 0.34, "imaginary_wavenumber_per_cm": 75, "bonded_neighbours_Å": {"Ge16": "Ge15 2.42, Ge32 2.46, Ge28 2.52, Sn145 2.77", "Sn145": "Ge12 2.70, Ge16 2.77, Ge28 2.90"}, "loewdin_charges_e": {"Ge16": 0.01, "Sn145": 0.25, "mean of all atoms": 0.03}, "moments_muB": {"cell": 0.0, "Ge15": -0.43, "Sn145": 0.41}, "gap_eV": {"r²SCAN+rVV10": 0.5, "HSE06-D3(BJ)": 0.77}, "dipole_e_Å": -0.04}, {"state": "intermediate 1", "is": "a minimum", "energy_eV": 0.34}, {"state": "saddle 2", "is": "a saddle", "energy_eV": 0.74, "imaginary_wavenumber_per_cm": 12, "bonded_neighbours_Å": {"Ge16": "Ge32 2.51, Ge15 2.55, Ge28 2.73, Sn145 2.58", "Sn145": "Ge16 2.58, Ge28 2.78"}, "loewdin_charges_e": {"Ge16": 0.01, "Sn145": 0.36, "mean of all atoms": 0.03}, "gap_eV": {"r²SCAN+rVV10": 0.46, "HSE06-D3(BJ)": 0.76}, "dipole_e_Å": -0.01, "other_bonds_since_the_reactants": "Ge12–Sn145 parted"}, {"state": "intermediate 2", "is": "a minimum", "energy_eV": 0.62, "other_bonds_since_the_reactants": "Ge32–Sn145 formed, and Ge12–Sn145 parted"}, {"state": "saddle 3", "is": "a saddle", "energy_eV": 0.64, "imaginary_wavenumber_per_cm": 28, "bonded_neighbours_Å": {"Ge16": "Ge15 2.36, Sn145 2.57", "Sn145": "Ge16 2.57, Ge32 2.79, Ge28 2.80"}, "loewdin_charges_e": {"Ge16": 0.21, "Sn145": 0.19, "mean of all atoms": 0.03}, "gap_eV": {"r²SCAN+rVV10": 0.72, "HSE06-D3(BJ)": 1.06}, "dipole_e_Å": -0.04, "other_bonds_since_the_reactants": "Ge32–Sn145 formed, and Ge12–Sn145, Ge16–Ge28 and Ge16–Ge32 parted"}, {"state": "the path's end", "is": "a minimum", "energy_eV": 0.38, "bonded_neighbours_Å": {"Ge16": "Ge15 2.31, Ge31 2.74, Ge27 2.74, Sn145 2.72", "Sn145": "Ge32 2.71, Ge28 2.72, Ge16 2.72"}, "loewdin_charges_e": {"Ge16": 0.08, "Sn145": 0.12, "mean of all atoms": 0.03}, "gap_eV": {"r²SCAN+rVV10": 0.72, "HSE06-D3(BJ)": 1.07}, "dipole_e_Å": -0.07, "other_bonds_since_the_reactants": "Ge16–Ge27, Ge16–Ge31 and Ge32–Sn145 formed, and Ge12–Sn145, Ge16–Ge28 and Ge16–Ge32 parted"}]}, "structures": {"about": "Positions in Å of the reacting groups and the atoms that hold them, with the vacuum along +z. The slab is periodic in its plane, so two bonded atoms may be printed a cell apart. The minima and saddles are r²SCAN+rVV10's.", "the path's start": "Ge12 11.15 8.09 15.40; Ge15 8.88 11.96 14.89; Ge16 11.31 11.92 15.49; Ge27 8.05 9.81 14.12; Ge28 11.90 10.02 13.88; Ge31 8.09 14.14 14.13; Ge32 11.96 13.93 14.15; Sn145 12.83 9.84 16.54", "saddle 1": "Ge12 11.06 7.98 15.28; Ge15 8.57 11.95 15.29; Ge16 10.98 11.89 15.00; Ge27 8.06 9.84 14.13; Ge28 11.85 9.84 13.83; Ge31 8.12 14.13 14.16; Ge32 11.94 13.98 14.12; Sn145 12.10 10.02 16.72", "saddle 2": "Ge12 10.96 7.89 14.91; Ge15 8.40 12.04 15.74; Ge16 10.93 12.06 15.46; Ge27 8.12 10.05 14.21; Ge28 11.94 9.97 14.03; Ge31 8.09 13.97 14.16; Ge32 11.87 13.94 14.08; Sn145 13.18 11.10 16.25", "saddle 3": "Ge12 10.96 7.96 14.92; Ge15 7.77 11.99 15.64; Ge16 10.12 12.00 15.80; Ge27 8.08 9.96 14.13; Ge28 11.92 10.06 14.10; Ge31 8.08 14.03 14.13; Ge32 11.92 13.95 14.09; Sn145 12.69 12.01 15.95", "the path's end": "Ge12 10.99 7.96 14.89; Ge15 6.78 11.99 15.45; Ge16 9.08 12.00 15.66; Ge27 8.10 9.94 14.13; Ge28 11.93 10.07 14.10; Ge31 8.10 14.06 14.14; Ge32 11.93 13.94 14.10; Sn145 11.78 12.01 16.00"}, "notes_on_the_results": {"doubts": ["The single point of saddle 1, whose energy is the one used, lies 0.12 eV below the run that made its structure, so the two are probably in different electronic states."]}, "run_times": ["relaxations with the learned potential PET-MAD and D3(BJ), 5 runs (145 atoms): 52 to 142 s each on 8 vCPUs (AMD EPYC, Intel Xeon).", "r²SCAN+rVV10 relaxation in our DFT code, with the learned potential PET-MAD choosing the steps, 8 runs (145 atoms): 112 to 555 s each on 16 vCPUs (AMD EPYC, Intel Xeon).", "r²SCAN+rVV10 single point in our DFT code, with a search for lower electronic states, 15 runs (145 atoms): 276 to 1,140 s each on 16 vCPUs (AMD EPYC).", "search for the step's paths with the learned potential PET-MAD and D3(BJ) (145 atoms): 4,252 s on 16 vCPUs (AMD EPYC).", "r²SCAN+rVV10 search for saddles and their ends in our DFT code, with the learned potential PET-MAD choosing the steps, 2 runs (145 atoms): 10,345 to 54,058 s each on 16 vCPUs (AMD EPYC, Intel Xeon).", "rev-vdW-DF2 single point in our DFT code, with a search for lower electronic states, 2 runs (145 atoms): 166 to 328 s each on 16 vCPUs (AMD EPYC, Intel Xeon).", "RPBE single point in our DFT code, with a search for lower electronic states, 2 runs (145 atoms): 124 to 430 s each on 16 vCPUs (AMD EPYC, Intel Xeon).", "HSE06-D3(BJ) single point in our DFT code, with a search for lower electronic states, 2 runs (145 atoms): 35 to 37 s each on one H100.", "rev-vdW-DF2 single points on 4 structures in our DFT code, with a search for lower electronic states (145 atoms): 1,254 s on 16 vCPUs (AMD EPYC).", "RPBE single points on 4 structures in our DFT code, with a search for lower electronic states (145 atoms): 1,643 s on 16 vCPUs (Intel Xeon).", "HSE06-D3(BJ) single points on 4 structures in our DFT code, with a search for lower electronic states (145 atoms): 147 s on one H100.", "r²SCAN+rVV10 force constants by finite differences in our DFT code, 5 runs (145 atoms): 940 to 1,766 s each on 16 vCPUs (AMD EPYC, Intel Xeon)."]}